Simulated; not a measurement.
{"material": "amorphous Nb₅₁Ta₄₉ oxide", "family": "optical oxide films and glasses", "design": {"base": "Ta", "second": "Nb", "second_percent": 51, "third": null, "third_percent": 0, "fourth": null, "fourth_percent": 0}, "nominal_atomic_percent": {"Nb": 14.57, "O": 71.43, "Ta": 14.0}, "method": "One cell of this glass, which learned potentials quenched from the melt and DFT then relaxed. One cell's values scatter about the glass's. Springs kept the hot anions from pairing. So fast a quench leaves more disorder than a real glass has, and the composition may really crystallise or unmix. VASP then calculated the cells in r²SCAN+rVV10 at one k-point, without spin. A learned potential proposes how the ions follow a strain or a field, and directions in which it slides are pinned. That can leave one cell's modulus a fifth too high. The moduli are Voigt's averages, an upper bound. Neighbours are counted within 1.32 times the cation's usual distance to its three nearest anions, and their means are over the cations. The mean bond length averages each kind of bond's median. The formation energy is from the elements' crystals and molecules, with no correction. The electrons' responses are plain r²SCAN's. The spectrum is of independent electrons on a finer mesh, with the empty bands raised by HSE06's shift. Tauc's line is fitted where α is 30,000 to 200,000 per cm, and no gap is given where it ends well below the cells' lowest transitions. The index is at 633 nm, from ε∞ in a finite field, with that spectrum's dispersion.", "check_against_measurements": {"summary": "Against measurements on dense films and bulk glasses of oxides and oxynitrides, this method's mean error, and its root-mean-square error in a change, were: density 1% low and 5% (45 cases); Young's modulus 18% low and 21% (29 cases); index 1% high and 3% (34 cases); dielectric constant κ 3% low and 37% (76 cases); Tauc gap 13% low and 23% (31 cases, and 1 with no value). Over amorphous materials of all sorts, they were 1% high and 2% for 50 bond lengths, and 1% high and 13% for 53 coordination numbers. No formation energy or thermal conductivity was compared.", "properties": {"density": {"bar": "met", "least_change_taken_as_resolved": "12%"}, "Young's modulus": {"bar": "missed, with an error in a change of 21% (23% among films), against a bar of 11% and 64% for predicting no change", "least_change_taken_as_resolved": "26%"}, "refractive index": {"bar": "missed, with an error in a change of 4.1% among films, against a bar of 3.5% and 19% for predicting no change", "least_change_taken_as_resolved": "7%"}, "dielectric constant κ": {"bar": "missed, with an error in a change of 37% (45% among films), against a bar of 15% and 90% for predicting no change", "least_change_taken_as_resolved": "57%"}, "Tauc gap": {"bar": "missed, with an error in a change of 23%, against a bar of 9% and 39% for predicting no change", "least_change_taken_as_resolved": "26%"}, "mean bond length": {"bar": "missed, with an error in a change of 2.7% among films, against a bar of 2% and 22% for predicting no change", "least_change_taken_as_resolved": "4%"}, "mean coordination number": {"bar": "missed, with an error in a change of 13% (15% among films), against a bar of 10% and 69% for predicting no change", "least_change_taken_as_resolved": "17%"}}}, "atoms_in_the_cell": {"Nb": 14, "O": 70, "Ta": 14}, "density_g_per_cm3": 5.917, "youngs_modulus_gpa": 84.848, "mean_coordination": 5.893, "mean_bond_length_angstrom": 1.979, "formation_energy_ev_per_atom": -2.928, "static_dielectric_constant": 23.68, "refractive_index": 2.154, "tauc_gap_ev": 4.339, "bulk_modulus_gpa": 66.233, "shear_modulus_gpa": 32.976, "electronic_dielectric_constant": 4.419, "hse06_gap_between_levels_at_gamma_ev": 4.362, "failures": [], "structure_from_the_learned_potential": {"cubic_cell_side_angstrom": 11.216, "positions_angstrom": {"Nb": [[6.782, 4.308, 6.002], [1.217, 9.48, 5.404], [8.395, 6.749, 7.335], [0.529, 6.54, 7.87], [0.087, 9.628, 8.521], [5.917, 2.854, 1.949], [4.01, 6.648, 5.175], [2.408, 3.103, 3.244], [5.962, 5.471, 11.044], [8.478, 9.871, 5.941], [10.12, 9.131, 3.128], [4.834, 11.197, 5.571], [4.588, 2.606, 8.206], [0.947, 0.349, 2.052]], "O": [[10.565, 5.265, 8.657], [9.648, 2.556, 9.79], [10.423, 10.682, 2.004], [4.426, 10.335, 7.338], [6.321, 2.452, 8.828], [5.71, 9.779, 1.882], [1.371, 1.692, 8.35], [4.243, 3.388, 2.696], [4.054, 6.497, 7.054], [2.156, 7.913, 4.948], [4.202, 5.976, 11.041], [4.02, 8.086, 9.293], [10.341, 3.751, 0.978], [6.241, 9.751, 9.322], [8.479, 7.23, 9.125], [4.751, 8.17, 4.344], [0.539, 2.157, 2.828], [6.85, 3.686, 3.887], [5.501, 5.629, 4.797], [0.044, 7.997, 9.357], [10.266, 9.332, 5.248], [9.498, 9.529, 7.801], [3.861, 0.94, 9.019], [6.419, 10.028, 5.259], [8.258, 9.307, 3.802], [6.267, 4.903, 1.812], [3.764, 4.085, 8.905], [8.732, 0.313, 4.981], [6.016, 1.334, 5.456], [10.766, 11.189, 9.476], [5.85, 5.82, 9.193], [7.568, 8.194, 6.48], [10.688, 4.86, 4.508], [4.522, 10.753, 3.734], [8.987, 5.215, 2.601], [2.855, 5.62, 4.107], [0.883, 1.099, 0.295], [2.762, 1.18, 2.671], [8.203, 4.488, 10.326], [3.776, 1.507, 6.631], [7.663, 2.4, 0.934], [10.067, 6.83, 6.704], [1.217, 5.845, 6.247], [0.698, 3.599, 10.196], [2.014, 6.125, 8.944], [7.984, 2.888, 6.036], [0.769, 10.131, 3.682], [2.341, 2.994, 4.939], [5.821, 3.532, 11.055], [8.88, 9.397, 10.482], [6.631, 1.377, 2.978], [6.82, 7.366, 2.961], [7.174, 6.959, 0.268], [7.942, 5.781, 5.157], [5.172, 3.676, 6.67], [9.272, 2.515, 3.493], [2.688, 10.699, 5.633], [4.877, 1.397, 1.119], [2.308, 10.334, 1.552], [11.181, 7.48, 3.514], [10.186, 6.257, 11.165], [7.881, 0.729, 10.017], [4.194, 10.352, 11.114], [1.122, 4.632, 2.769], [0.669, 10.83, 6.926], [2.235, 10.144, 8.863], [9.404, 8.226, 1.637], [7.693, 10.994, 7.3], [0.883, 8.393, 7.089], [7.543, 5.044, 7.533]], "Ta": [[0.918, 6.041, 4.338], [2.46, 0.332, 7.519], [7.352, 5.595, 3.343], [3.924, 6.167, 8.997], [7.6, 2.636, 10.343], [4.123, 11.038, 1.752], [10.2, 4.517, 10.402], [6.222, 9.074, 3.519], [4.302, 9.935, 9.323], [10.436, 3.826, 2.833], [7.972, 10.382, 9.099], [0.249, 1.785, 9.873], [7.784, 1.813, 4.436], [8.865, 7.606, 11.077]]}}, "structure_relaxed_by_dft": {"cubic_cell_side_angstrom": 11.161, "positions_angstrom": {"Nb": [[6.766, 4.229, 6.026], [1.155, 9.396, 5.33], [8.36, 6.699, 7.251], [0.543, 6.458, 7.791], [0.157, 9.561, 8.507], [5.944, 2.792, 1.99], [4.004, 6.592, 5.178], [2.419, 3.114, 3.191], [5.917, 5.468, 11.053], [8.472, 9.81, 5.964], [10.045, 9.081, 3.066], [4.798, 0.038, 5.534], [4.524, 2.618, 8.18], [0.923, 0.332, 1.981]], "O": [[10.48, 5.22, 8.567], [9.518, 2.619, 9.656], [10.317, 10.625, 1.96], [4.375, 10.266, 7.276], [6.268, 2.465, 8.787], [5.643, 9.697, 1.901], [1.318, 1.646, 8.252], [4.279, 3.329, 2.78], [4.026, 6.445, 7.046], [2.135, 7.814, 4.928], [4.148, 5.997, 11.03], [4.084, 8.1, 9.212], [10.274, 3.73, 0.952], [6.362, 9.833, 9.252], [8.421, 7.17, 9.06], [4.737, 8.154, 4.416], [0.544, 2.155, 2.731], [6.866, 3.629, 3.905], [5.501, 5.578, 4.788], [11.128, 7.96, 9.333], [10.256, 9.222, 5.204], [9.473, 9.387, 7.699], [3.857, 0.879, 8.97], [6.408, 10.058, 5.254], [8.223, 9.266, 3.799], [6.225, 4.88, 1.848], [3.701, 4.084, 8.895], [8.806, 0.282, 4.984], [5.979, 1.407, 5.449], [10.346, 0.029, 9.222], [5.807, 5.769, 9.188], [7.509, 8.131, 6.378], [10.666, 4.816, 4.496], [4.472, 10.786, 3.716], [8.947, 5.196, 2.615], [2.875, 5.534, 4.074], [0.742, 0.971, 0.162], [2.735, 1.201, 2.519], [8.127, 4.549, 10.344], [3.709, 1.516, 6.596], [7.677, 2.511, 0.999], [10.039, 6.796, 6.626], [1.251, 5.739, 6.219], [0.66, 3.527, 10.106], [1.979, 6.147, 8.963], [7.996, 2.831, 6.085], [0.792, 10.124, 3.618], [2.258, 2.91, 4.875], [5.745, 3.518, 11.032], [8.847, 9.349, 10.471], [6.675, 1.294, 2.991], [6.789, 7.331, 3.017], [7.098, 6.969, 0.293], [7.922, 5.71, 5.205], [5.1, 3.686, 6.664], [9.248, 2.488, 3.505], [2.66, 10.597, 5.601], [4.932, 1.385, 1.115], [2.276, 10.259, 1.494], [0.003, 7.45, 3.457], [10.178, 6.24, 11.112], [7.835, 0.8, 10.112], [4.213, 10.335, 11.04], [1.121, 4.645, 2.7], [0.635, 10.733, 6.839], [2.102, 10.11, 8.864], [9.338, 8.145, 1.631], [7.744, 11.022, 7.29], [0.904, 8.321, 7.091], [7.488, 5.003, 7.551]], "Ta": [[0.948, 6.004, 4.276], [2.427, 0.28, 7.451], [7.308, 5.554, 3.368], [3.899, 6.182, 9.007], [7.516, 2.694, 10.324], [4.097, 10.981, 1.712], [10.138, 4.512, 10.339], [6.203, 9.05, 3.55], [4.487, 9.944, 9.251], [10.391, 3.799, 2.812], [8.194, 10.494, 9.081], [0.14, 1.755, 9.727], [7.795, 1.759, 4.472], [8.807, 7.543, 10.976]]}}, "run_times": ["melt and quench on the learned potential PET-MAD-S 1.6, 4 runs (98 atoms): 4,068 to 7,165 s each on 4 vCPUs (AMD EPYC, Intel Xeon).", "r²SCAN+rVV10 relaxation in VASP, 6 runs (98 atoms): 342 to 1,038 s each on 16 vCPUs (AMD EPYC, Intel Xeon).", "r²SCAN response to a field in VASP, 4 runs (98 atoms): 2,227 to 3,409 s each on 16 vCPUs (AMD EPYC, Intel Xeon).", "r²SCAN+rVV10 force constants in VASP, 4 runs (98 atoms): 567 to 1,196 s each on 16 vCPUs (AMD EPYC, Intel Xeon).", "r²SCAN+rVV10 elastic constants in VASP, 6 runs (98 atoms): 1,061 to 1,947 s each on 16 vCPUs (AMD EPYC, Intel Xeon).", "HSE06 levels in VASP, 4 runs (98 atoms): 211 to 349 s each on 16 vCPUs (AMD EPYC).", "r²SCAN optical spectrum in VASP, 4 runs (98 atoms): 539 to 1,105 s each on 16 vCPUs (AMD EPYC, Intel Xeon).", "r²SCAN response to a field in VASP (again, by damped steps, as the Born charges had missed their sum rule), 2 runs (98 atoms): 4,603 to 6,136 s each on 16 vCPUs (AMD EPYC, Intel Xeon).", "melt and quench on the learned potential PET-MAD-S 1.6 (with VASP's single points, to correct its pressure), 2 runs (98 atoms): 8,163 to 8,286 s each on 4 vCPUs (AMD EPYC)."]}